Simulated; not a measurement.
{"formula": "Co2Ir3", "space_group": "R-3m", "property": "magnetocrystalline anisotropy and orbital moments", "method": {"name": "r²SCAN with spin–orbit coupling, in the projected form, by second variation, summed by tetrahedra", "program": "dft", "known_error": "On 20 ferromagnetic metals in our tests, given their measured structures and orders, it had the measured easy direction for 16 and the anisotropy constant within a factor of two for 10, but another order can reverse its sign. r²SCAN has no unique form for spins that can tilt. On 60 random magnets with small cells, in the DFT code but with smearing, older PAW data and coarser k-meshes, the spin–orbit part in its multicollinear form, which we trust less, differed from the projected form's by a median of 21%, and had the other sign for 6. In the projected form, second variation came within 10% of self-consistent runs for 56 of the 58 of those that had both."}, "notes": ["With so heavy an element, second variation can be a third off a self-consistent result.", "The anisotropy is for 0 K, and includes the dipolar energy. We haven't tested the orbital moments against measurements.", "An element's sites are numbered as they come in the structure.", "The remaining notes are on the crystal's structure and ground state.", "r²SCAN puts the magnetic metals Cr, Fe and Co too low in energy beside many of their compounds, so one that has been made can seem unstable, most of all where that element is among its competing phases.", "r²SCAN can give a metal moments that are too large, or that the real one lacks, and can choose the wrong order."], "values": {"anisotropy_constant_MJ_per_m3": 5.4, "anisotropy_energy_meV_per_magnetic_atom": 1.1, "easy_axis": "c", "direction_is_clear_of_the_k_point_error": true, "orbital_moments_μB": {"spins along c": {"Co": 0.103, "Ir2": 0.022}, "spins along a": {"Co": 0.064, "Ir2": 0.036}}}, "structure": {"cell": {"a": 2.668, "c": 31.848}, "sites": [["Co", "6c", 0, 0, 0.3991], ["Ir", "3a", 0, 0, 0], ["Ir", "6c", 0, 0, 0.2027]], "relaxed_in": "r²SCAN", "starting_structure": "a calculated one from the Alexandria database"}, "ground_state": {"method": "r²SCAN", "program": "dft", "energy_above_hull_meV_per_atom": 39, "magnetic_order": "antiferromagnetic"}, "notes_on_the_results": {"notes": ["In the calculated order, spins are parallel out to 2.67 Å, and opposed in all of the Co–Co pairs at 4.46 Å and in none at 4.62 Å. The real crystal's pattern can be another.", "Spin–orbit coupling is added to the collinear state by second variation. In r²SCAN the spin moments within atomic spheres are Co ±2.00, Ir2 ±0.29 μB.", "The easy axis is c. Spins at right angles to it, along a, cost 1.10 meV per magnetic atom more, so K = 5.40 MJ/m³, to within about 0.46 from the k-points and how they are summed.", "In meV per magnetic atom, the energy along a less that along c is made of +1.18 from spin–orbit coupling in second variation with smearing, +0.01 from removing the smearing and −0.09 from the dipolar fields between the atoms (without a sample's shape). Half the change in each element's spin–orbit energy is Co +0.11, Ir +0.98. That splits what two elements cause together equally between them, and would add up to the first part if second order were exact.", "Orbital moments are means over a site's atoms, projected on orthogonalised (Löwdin) atomic orbitals, in second variation, and positive where parallel to the atom's spin.", "The dipolar part is summed over the spin density of the run without spin–orbit coupling. It leaves out each atom's field on itself, taking an atom to be all the points that lie nearest to it.", "In its projected form, r²SCAN sees the spin density only along the direction that is being tested, so a tilt of the spins away from that direction has no exchange field.", "The finest k-mesh has 18,225 points. The directions' energies are summed on it by tetrahedra, which have no smearing but converge more slowly with the k-mesh. The density, the spin and orbital moments and the elements' shares have a Gaussian smearing of 0.1 eV. The PAW data and the cutoff, of 627 eV, are the defaults of the DFT code."]}, "run_times": {"this_property": ["r²SCAN single point (5 atoms, 675 k-points, spin-polarised): 50 s on 4 vCPUs (Intel Xeon).", "NumPy and SciPy, dipolar sum over the spin density: 5 s on 4 vCPUs (Intel Xeon).", "r²SCAN single point with force-theorem magnetic anisotropy, continued from the converged state, 2 runs (5 atoms, 675 k-points, spin-polarised): 6.4 min (5,400-point k-mesh for the non-self-consistent bands) and 16 min (18,225-point k-mesh for the non-self-consistent bands) on 4 vCPUs (Intel Xeon).", "Together these used 94 vCPU-minutes."]}}